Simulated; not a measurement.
{"material": "amorphous Nb₂O₅ on InAs", "family": "amorphous insulators on silicon, germanium and other cubic channels", "design": {"channel": "InAs", "host": "Nb", "guest": null, "share": 0.2, "nitrogen": 0}, "what": "one periodic stack of amorphous Nb₂O₅ and InAs(001), with two interfaces", "formula": "In48Nb42As40O117", "method": "A stack is periodic, with two abrupt interfaces on InAs(001), and has no native oxide, interlayer, hydrogen or fixed charge. Both of the channel's faces end in In. The insulator has just enough extra anions to take the electrons of the faces' cut bonds. The insulator was melted and quenched between the faces by the learned potential PET-MAD, with every mass set to 25 u, under restraints that keep the channel whole, its back bonds free of anions, the anions apart and the film unpolarised. Then r²SCAN relaxed it for up to about eight steps at one k-point, with the channel's inner planes held, and lined up the two sides by the potentials at their atoms. The insulator's edges are medians over 6 cells of the glass alone, which PET-MAD quenched and r²SCAN relaxed. They are from PBE0 with 1/ε∞ of exact exchange, in one snapshot of PET-MAD's zero-point and 300 K vibrations. The channel's edges are HSE06's at r²SCAN's lattice, with the valence edge raised as spin–orbit coupling raises r²SCAN's. The code is our DFT code, but for the channel's lattice and spin–orbit shift and the glass's ε∞, which are VASP's.", "check_against_measurements": {"summary": "This method failed its check, against internal photoemission from one group on 12 channels and photoemission from seven groups on silicon. Between channels, a change in the insulator's conduction edge over the channel's valence edge was 0.68 eV off (root mean square), where 0.5 was allowed and predicting no change gives 0.70. A change of insulator was 0.69 eV off for electrons, against 0.64, and 0.87 for holes, against 0.92. Without silica, both were about twice as far off as predicting no change. Against internal photoemission, the conduction edges of insulators other than silica lay 0.5 eV too low on silicon, on average, and 0.5 eV too high on germanium. Barriers for holes were 0.7 eV too high on average, and Al₂O₃'s and HfO₂'s on silicon 0.9 to 2.3 eV too high. Nine of the alloy channels weren't compared, SiGe among them. The channel's gap, which the barrier for electrons subtracts, is unchecked, as are the density, the permittivity and the bonds.", "properties": {}}, "caveats": ["The potential feels no long-range field, and it sets where the ions near the interface end up, and so the interface's dipole. Melting eight pairs again in r²SCAN moved their mean barriers by up to 0.7 eV, and the standard errors leave that out.", "A stack has a gap if r²SCAN gives it over 0.3 eV at its one k-point. The others are averaged in, and the mean is unsound if they are the majority.", "By our own rule, a cell is partly crystallised if its cations' strongest Bragg peak is over half a perfect crystal's. Glassy ones have 0.15 to 0.4 of it, and some lie between.", "The hybrid's gaps of these glasses can miss those of real films by about 2 eV either way. Silica's is 9.9 eV against a measured 8.9 (Afanas'ev and Stesmans, 2000)."], "this_stack": {"electron_barrier_ev": 1.303, "hole_barrier_ev": 3.728, "r2scan_gap_at_one_k_point_ev": 0.441}, "mean_of_all_stacks": {"electron_barrier_ev": 1.996, "hole_barrier_ev": 3.036, "percent_with_a_gap": 100.0}, "partly_crystallised": false, "strongest_bragg_peak_of_the_cations": 0.245, "mean_atom_of_the_channel_faces": {"bonds_to_insulator_anions": 2.625, "bonds_to_insulator_cations": 0.0, "bonds_along_the_face": 0.0, "share_with_under_four_bonds": 0.0}, "largest_force_left_ev_angstrom": 0.265, "quench_ps": 13.8, "structure_from_learned_potential": {"lattice_angstrom": [[12.219, 0.0, 0.0], [0.0, 12.219, 0.0], [0.0, 0.0, 40.364]], "sites_fractional": [["In", 0.9645, 0.9494, 0.3748], ["In", 0.2626, 0.257, 0.385], ["In", 0.9684, 0.4954, 0.3669], ["In", 0.2563, 0.7143, 0.394], ["In", 0.5391, 0.0391, 0.3792], ["In", 0.766, 0.2459, 0.3765], ["In", 0.484, 0.485, 0.3697], ["In", 0.7505, 0.7396, 0.3892], ["As", 0.1329, 0.3794, 0.3414], ["As", 0.3709, 0.1218, 0.3437], ["As", 0.1312, 0.848, 0.3468], ["As", 0.3691, 0.6338, 0.341], ["As", 0.634, 0.3701, 0.3385], ["As", 0.8815, 0.1131, 0.3391], ["As", 0.6325, 0.8756, 0.345], ["As", 0.8545, 0.6405, 0.337], ["In", 0.007, 0.2518, 0.3038], ["In", 0.2452, 0.9923, 0.3059], ["In", 0.0026, 0.7495, 0.3028], ["In", 0.2501, 0.5023, 0.3024], ["In", 0.4964, 0.2462, 0.3037], ["In", 0.7466, 0.9964, 0.3026], ["In", 0.5046, 0.7581, 0.3045], ["In", 0.7464, 0.4992, 0.3008], ["As", 0.125, 0.125, 0.2649], ["As", 0.375, 0.375, 0.2649], ["As", 0.125, 0.625, 0.2649], ["As", 0.375, 0.875, 0.2649], ["As", 0.625, 0.125, 0.2649], ["As", 0.875, 0.375, 0.2649], ["As", 0.625, 0.625, 0.2649], ["As", 0.875, 0.875, 0.2649], ["In", 0.0, 0.0, 0.227], ["In", 0.25, 0.25, 0.227], ["In", 0.0, 0.5, 0.227], ["In", 0.25, 0.75, 0.227], ["In", 0.5, 0.0, 0.227], ["In", 0.75, 0.25, 0.227], ["In", 0.5, 0.5, 0.227], ["In", 0.75, 0.75, 0.227], ["As", 0.125, 0.375, 0.1892], ["As", 0.375, 0.125, 0.1892], ["As", 0.125, 0.875, 0.1892], ["As", 0.375, 0.625, 0.1892], ["As", 0.625, 0.375, 0.1892], ["As", 0.875, 0.125, 0.1892], ["As", 0.625, 0.875, 0.1892], ["As", 0.875, 0.625, 0.1892], ["In", 0.0, 0.25, 0.1514], ["In", 0.25, 0.0, 0.1514], ["In", 0.0, 0.75, 0.1514], ["In", 0.25, 0.5, 0.1514], ["In", 0.5, 0.25, 0.1514], ["In", 0.75, 0.0, 0.1514], ["In", 0.5, 0.75, 0.1514], ["In", 0.75, 0.5, 0.1514], ["As", 0.125, 0.125, 0.1135], ["As", 0.375, 0.375, 0.1135], ["As", 0.125, 0.625, 0.1135], ["As", 0.375, 0.875, 0.1135], ["As", 0.625, 0.125, 0.1135], ["As", 0.875, 0.375, 0.1135], ["As", 0.625, 0.625, 0.1135], ["As", 0.875, 0.875, 0.1135], ["In", 0.0084, 0.0106, 0.0665], ["In", 0.243, 0.2561, 0.0773], ["In", 0.9977, 0.5015, 0.0755], ["In", 0.2533, 0.7454, 0.0769], ["In", 0.4931, 0.0077, 0.0773], ["In", 0.7527, 0.2496, 0.0764], ["In", 0.4986, 0.5017, 0.0775], ["In", 0.7466, 0.7602, 0.0767], ["As", 0.1307, 0.3826, 0.0374], ["As", 0.3685, 0.1347, 0.0411], ["As", 0.1169, 0.8423, 0.0389], ["As", 0.3839, 0.6267, 0.037], ["As", 0.633, 0.3901, 0.0402], ["As", 0.8708, 0.1415, 0.0346], ["As", 0.6146, 0.8834, 0.0407], ["As", 0.8754, 0.6337, 0.0374], ["In", 0.0476, 0.2309, 0.9978], ["In", 0.2344, 0.9944, 0.0119], ["In", 0.0237, 0.6947, 0.9943], ["In", 0.2587, 0.5033, 0.0007], ["In", 0.5054, 0.2572, 0.0096], ["In", 0.7294, 0.0223, 0.0047], ["In", 0.4813, 0.7771, 0.001], ["In", 0.7178, 0.548, 0.0033], ["O", 0.1533, 0.2413, 0.8752], ["O", 0.0677, 0.6168, 0.7487], ["Nb", 0.3447, 0.9163, 0.9409], ["O", 0.037, 0.4114, 0.4471], ["O", 0.156, 0.2271, 0.9509], ["O", 0.9904, 0.4839, 0.695], ["O", 0.2164, 0.5656, 0.4185], ["O", 0.0229, 0.8179, 0.896], ["O", 0.319, 0.5483, 0.8239], ["Nb", 0.7405, 0.4101, 0.8762], ["O", 0.3497, 0.214, 0.4302], ["Nb", 0.193, 0.3164, 0.9178], ["Nb", 0.151, 0.5603, 0.9291], ["O", 0.6508, 0.465, 0.6195], ["Nb", 0.0936, 0.1262, 0.8507], ["Nb", 0.1603, 0.7495, 0.75], ["O", 0.623, 0.5927, 0.473], ["Nb", 0.8112, 0.0324, 0.9156], ["O", 0.9935, 0.5819, 0.9453], ["O", 0.8593, 0.5695, 0.6064], ["Nb", 0.6937, 0.1755, 0.453], ["O", 0.0666, 0.4101, 0.9189], ["Nb", 0.8153, 0.5081, 0.5243], ["O", 0.2751, 0.6881, 0.7701], ["Nb", 0.9672, 0.4533, 0.8058], ["O", 0.7772, 0.4087, 0.5597], ["O", 0.7754, 0.8834, 0.9757], ["O", 0.0201, 0.8092, 0.7714], ["O", 0.731, 0.8793, 0.498], ["Nb", 0.7035, 0.7869, 0.9487], ["O", 0.8575, 0.5239, 0.8955], ["O", 0.6526, 0.3373, 0.443], ["O", 0.7882, 0.7185, 0.793], ["Nb", 0.4271, 0.6831, 0.9103], ["O", 0.0922, 0.0187, 0.8822], ["O", 0.4049, 0.762, 0.9516], ["O", 0.7229, 0.0501, 0.8272], ["O", 0.9625, 0.1606, 0.8298], ["O", 0.4034, 0.7442, 0.4199], ["O", 0.9703, 0.7825, 0.5253], ["O", 0.8364, 0.2055, 0.4273], ["O", 0.7377, 0.6402, 0.5292], ["O", 0.895, 0.6931, 0.7215], ["O", 0.5768, 0.1118, 0.9884], ["O", 0.9882, 0.6135, 0.8114], ["O", 0.4754, 0.9819, 0.4261], ["O", 0.0647, 0.6205, 0.4814], ["Nb", 0.932, 0.2083, 0.7621], ["O", 0.6141, 0.4146, 0.9009], ["O", 0.3708, 0.1109, 0.4999], ["O", 0.8275, 0.3341, 0.9091], ["O", 0.0224, 0.1886, 0.4661], ["Nb", 0.4953, 0.8327, 0.4424], ["O", 0.7399, 0.1894, 0.4928], ["O", 0.1976, 0.9075, 0.7612], ["O", 0.6306, 0.806, 0.4235], ["O", 0.8544, 0.8652, 0.4076], ["O", 0.0353, 0.0192, 0.4151], ["O", 0.2692, 0.9216, 0.8465], ["O", 0.5292, 0.1769, 0.4568], ["O", 0.4294, 0.8694, 0.8992], ["Nb", 0.6984, 0.6807, 0.8313], ["O", 0.0112, 0.6726, 0.6541], ["O", 0.0866, 0.6616, 0.5758], ["O", 0.2406, 0.4448, 0.9504], ["Nb", 0.076, 0.9233, 0.9326], ["O", 0.2252, 0.0577, 0.4467], ["O", 0.5394, 0.7813, 0.4856], ["Nb", 0.9151, 0.6642, 0.7724], ["O", 0.7978, 0.4642, 0.4815], ["O", 0.3616, 0.9011, 0.4724], ["Nb", 0.38, 0.0851, 0.4586], ["O", 0.5672, 0.6442, 0.8108], ["O", 0.3548, 0.3099, 0.911], ["O", 0.4243, 0.3892, 0.4698], ["O", 0.5888, 0.7394, 0.9123], ["O", 0.9897, 0.604, 0.4085], ["O", 0.0305, 0.8272, 0.9625], ["Nb", 0.0135, 0.6372, 0.6998], ["O", 0.7399, 0.0975, 0.9508], ["O", 0.2178, 0.8702, 0.9092], ["O", 0.7626, 0.4329, 0.7039], ["O", 0.2328, 0.4701, 0.8862], ["O", 0.4211, 0.8009, 0.8009], ["Nb", 0.9809, 0.2814, 0.4275], ["O", 0.1994, 0.9832, 0.9575], ["O", 0.18, 0.7783, 0.4392], ["Nb", 0.8089, 0.9034, 0.4549], ["O", 0.3726, 0.9143, 0.9877], ["O", 0.7851, 0.4868, 0.9612], ["Nb", 0.6772, 0.4994, 0.4423], ["Nb", 0.0611, 0.6777, 0.5273], ["O", 0.0954, 0.237, 0.4028], ["O", 0.8442, 0.1223, 0.8808], ["O", 0.1448, 0.7356, 0.7042], ["Nb", 0.4784, 0.379, 0.9274], ["O", 0.6373, 0.6889, 0.9805], ["Nb", 0.4771, 0.325, 0.4361], ["Nb", 0.5929, 0.8971, 0.8895], ["O", 0.7061, 0.5415, 0.8505], ["O", 0.8073, 0.2125, 0.7858], ["O", 0.8784, 0.4028, 0.8368], ["O", 0.4136, 0.0537, 0.9353], ["Nb", 0.4056, 0.8529, 0.8429], ["O", 0.4483, 0.5551, 0.7605], ["O", 0.8478, 0.3502, 0.6427], ["O", 0.8457, 0.7079, 0.8605], ["Nb", 0.9192, 0.6641, 0.8964], ["O", 0.1593, 0.0775, 0.8109], ["Nb", 0.2245, 0.8361, 0.479], ["Nb", 0.9029, 0.4283, 0.9395], ["Nb", 0.014, 0.5965, 0.6117], ["Nb", 0.5674, 0.0917, 0.9414], ["O", 0.0695, 0.6029, 0.886], ["Nb", 0.1911, 0.5499, 0.8503], ["O", 0.7453, 0.5783, 0.41], ["O", 0.1107, 0.4466, 0.8274], ["O", 0.9308, 0.9668, 0.4699], ["O", 0.2686, 0.6548, 0.914], ["O", 0.9526, 0.0197, 0.9347], ["O", 0.7577, 0.8904, 0.9049], ["O", 0.7965, 0.7347, 0.4603], ["Nb", 0.7799, 0.4365, 0.6069], ["O", 0.182, 0.7157, 0.8453], ["O", 0.9459, 0.3293, 0.9706], ["O", 0.6303, 0.1667, 0.3964], ["O", 0.1264, 0.9419, 0.4911], ["O", 0.9067, 0.2479, 0.7179], ["O", 0.5129, 0.9564, 0.8503], ["O", 0.5416, 0.4828, 0.4189], ["O", 0.4628, 0.3762, 0.9726], ["O", 0.8268, 0.712, 0.933], ["O", 0.878, 0.514, 0.7695], ["O", 0.8965, 0.3644, 0.3927], ["O", 0.103, 0.0956, 0.0219], ["O", 0.7129, 0.0166, 0.4452], ["Nb", 0.8777, 0.3755, 0.6887], ["O", 0.0121, 0.3247, 0.7782], ["Nb", 0.0845, 0.5579, 0.44], ["O", 0.5875, 0.9167, 0.943], ["O", 0.2058, 0.7393, 0.5152], ["O", 0.9931, 0.0624, 0.7628], ["O", 0.0482, 0.9025, 0.8286], ["O", 0.392, 0.3671, 0.3937], ["Nb", 0.0748, 0.0483, 0.4569], ["Nb", 0.7943, 0.1664, 0.8356], ["O", 0.4177, 0.7066, 0.8629], ["O", 0.0716, 0.4715, 0.6191], ["O", 0.9569, 0.5435, 0.5333], ["O", 0.6329, 0.0507, 0.8975], ["Nb", 0.1398, 0.8464, 0.8632], ["O", 0.6469, 0.8022, 0.8537], ["O", 0.5557, 0.2369, 0.9304], ["Nb", 0.0828, 0.9603, 0.7858], ["Nb", 0.4148, 0.6315, 0.7941], ["Nb", 0.6877, 0.7334, 0.4927], ["O", 0.7024, 0.2827, 0.8511], ["O", 0.4578, 0.5389, 0.9215], ["O", 0.1682, 0.626, 0.9748]]}, "structure_after_r2scan": {"lattice_angstrom": [[12.219, 0.0, 0.0], [0.0, 12.219, 0.0], [0.0, 0.0, 40.364]], "sites_fractional": [["In", 0.9644, 0.9521, 0.3775], ["In", 0.2684, 0.2481, 0.381], ["In", 0.9696, 0.4858, 0.3673], ["In", 0.247, 0.7174, 0.3928], ["In", 0.5448, 0.0345, 0.3747], ["In", 0.7633, 0.2398, 0.3758], ["In", 0.4825, 0.4833, 0.3729], ["In", 0.7957, 0.6976, 0.4033], ["As", 0.1372, 0.3801, 0.3409], ["As", 0.3747, 0.117, 0.3407], ["As", 0.1289, 0.8523, 0.3475], ["As", 0.3728, 0.6342, 0.3422], ["As", 0.6313, 0.3706, 0.3397], ["As", 0.8813, 0.109, 0.3385], ["As", 0.6439, 0.8739, 0.3434], ["As", 0.8521, 0.6361, 0.3403], ["In", 0.007, 0.2515, 0.3045], ["In", 0.2438, 0.991, 0.3051], ["In", 0.9996, 0.7481, 0.3043], ["In", 0.2544, 0.506, 0.3027], ["In", 0.4976, 0.2473, 0.3033], ["In", 0.7449, 0.9964, 0.3015], ["In", 0.5082, 0.762, 0.3051], ["In", 0.7446, 0.498, 0.3016], ["As", 0.125, 0.125, 0.2649], ["As", 0.375, 0.375, 0.2649], ["As", 0.125, 0.625, 0.2649], ["As", 0.375, 0.875, 0.2649], ["As", 0.625, 0.125, 0.2649], ["As", 0.875, 0.375, 0.2649], ["As", 0.625, 0.625, 0.2649], ["As", 0.875, 0.875, 0.2649], ["In", 0.0, 0.0, 0.227], ["In", 0.25, 0.25, 0.227], ["In", 0.0, 0.5, 0.227], ["In", 0.25, 0.75, 0.227], ["In", 0.5, 0.0, 0.227], ["In", 0.75, 0.25, 0.227], ["In", 0.5, 0.5, 0.227], ["In", 0.75, 0.75, 0.227], ["As", 0.125, 0.375, 0.1892], ["As", 0.375, 0.125, 0.1892], ["As", 0.125, 0.875, 0.1892], ["As", 0.375, 0.625, 0.1892], ["As", 0.625, 0.375, 0.1892], ["As", 0.875, 0.125, 0.1892], ["As", 0.625, 0.875, 0.1892], ["As", 0.875, 0.625, 0.1892], ["In", 0.0, 0.25, 0.1514], ["In", 0.25, 0.0, 0.1514], ["In", 0.0, 0.75, 0.1514], ["In", 0.25, 0.5, 0.1514], ["In", 0.5, 0.25, 0.1514], ["In", 0.75, 0.0, 0.1514], ["In", 0.5, 0.75, 0.1514], ["In", 0.75, 0.5, 0.1514], ["As", 0.125, 0.125, 0.1135], ["As", 0.375, 0.375, 0.1135], ["As", 0.125, 0.625, 0.1135], ["As", 0.375, 0.875, 0.1135], ["As", 0.625, 0.125, 0.1135], ["As", 0.875, 0.375, 0.1135], ["As", 0.625, 0.625, 0.1135], ["As", 0.875, 0.875, 0.1135], ["In", 0.0043, 0.0117, 0.0668], ["In", 0.245, 0.2543, 0.0769], ["In", 0.998, 0.4999, 0.0753], ["In", 0.2595, 0.7384, 0.0769], ["In", 0.4971, 0.0032, 0.0767], ["In", 0.7537, 0.2478, 0.0758], ["In", 0.5011, 0.4986, 0.0766], ["In", 0.7494, 0.7552, 0.076], ["As", 0.1231, 0.3732, 0.0362], ["As", 0.3681, 0.1282, 0.0402], ["As", 0.1219, 0.8437, 0.0408], ["As", 0.381, 0.6168, 0.0345], ["As", 0.6331, 0.3838, 0.0384], ["As", 0.8633, 0.1344, 0.0322], ["As", 0.6135, 0.8745, 0.0385], ["As", 0.8738, 0.626, 0.0356], ["In", 0.0384, 0.2219, 0.9964], ["In", 0.2342, 0.9916, 0.0097], ["In", 0.0354, 0.7016, 0.9996], ["In", 0.249, 0.4932, 0.9992], ["In", 0.5075, 0.2459, 0.0084], ["In", 0.7252, 0.0101, 0.0011], ["In", 0.4801, 0.7669, 0.9989], ["In", 0.7224, 0.5331, 0.9997], ["O", 0.1599, 0.2176, 0.8728], ["O", 0.0715, 0.604, 0.7408], ["Nb", 0.3379, 0.8984, 0.9387], ["O", 0.0351, 0.4011, 0.4407], ["O", 0.1545, 0.213, 0.9483], ["O", 0.9905, 0.4718, 0.6892], ["O", 0.2002, 0.5673, 0.4158], ["O", 0.0156, 0.8006, 0.893], ["O", 0.3138, 0.5366, 0.8176], ["Nb", 0.7398, 0.3941, 0.8704], ["O", 0.3546, 0.1844, 0.4252], ["Nb", 0.1925, 0.2992, 0.9151], ["Nb", 0.1436, 0.5433, 0.9268], ["O", 0.633, 0.461, 0.619], ["Nb", 0.0982, 0.1048, 0.848], ["Nb", 0.1626, 0.7325, 0.7414], ["O", 0.628, 0.5826, 0.4741], ["Nb", 0.8044, 0.01, 0.9144], ["O", 0.9858, 0.5615, 0.9379], ["O", 0.8402, 0.5602, 0.6023], ["Nb", 0.697, 0.1525, 0.4528], ["O", 0.0671, 0.3939, 0.9132], ["Nb", 0.8188, 0.5066, 0.53], ["O", 0.2854, 0.6689, 0.7566], ["Nb", 0.9712, 0.4398, 0.8003], ["O", 0.7652, 0.3982, 0.5594], ["O", 0.7755, 0.8759, 0.9696], ["O", 0.0216, 0.7918, 0.7648], ["O", 0.751, 0.8635, 0.4998], ["Nb", 0.7012, 0.7708, 0.9458], ["O", 0.8513, 0.508, 0.8899], ["O", 0.6493, 0.3135, 0.4504], ["O", 0.7904, 0.6954, 0.7871], ["Nb", 0.4221, 0.6631, 0.9091], ["O", 0.084, 0.9986, 0.8796], ["O", 0.4003, 0.7454, 0.95], ["O", 0.7189, 0.0308, 0.8224], ["O", 0.9638, 0.1405, 0.8306], ["O", 0.3949, 0.7294, 0.4197], ["O", 0.9762, 0.7771, 0.5167], ["O", 0.835, 0.1951, 0.4277], ["O", 0.7347, 0.6352, 0.5308], ["O", 0.8975, 0.6802, 0.7146], ["O", 0.5677, 0.0992, 0.9847], ["O", 0.9961, 0.6008, 0.8038], ["O", 0.4828, 0.957, 0.418], ["O", 0.0691, 0.5911, 0.4842], ["Nb", 0.9341, 0.1909, 0.7574], ["O", 0.6139, 0.396, 0.8954], ["O", 0.3448, 0.1056, 0.4947], ["O", 0.8278, 0.3177, 0.9024], ["O", 0.0438, 0.1929, 0.4662], ["Nb", 0.5057, 0.8137, 0.4349], ["O", 0.7426, 0.1486, 0.4927], ["O", 0.1989, 0.889, 0.7561], ["O", 0.6274, 0.7587, 0.4142], ["O", 0.8716, 0.8538, 0.4119], ["O", 0.0207, 0.0454, 0.4166], ["O", 0.2592, 0.9153, 0.8477], ["O", 0.5299, 0.1449, 0.4565], ["O", 0.4206, 0.8483, 0.8971], ["Nb", 0.695, 0.6646, 0.8253], ["O", 0.9989, 0.6489, 0.6449], ["O", 0.0959, 0.6774, 0.5727], ["O", 0.233, 0.4313, 0.9481], ["Nb", 0.0714, 0.9072, 0.9312], ["O", 0.2264, 0.0116, 0.4428], ["O", 0.556, 0.7818, 0.4805], ["Nb", 0.9182, 0.6488, 0.7652], ["O", 0.8049, 0.4596, 0.4879], ["O", 0.3801, 0.895, 0.4696], ["Nb", 0.3842, 0.0631, 0.4563], ["O", 0.5621, 0.6411, 0.8037], ["O", 0.3536, 0.2983, 0.909], ["O", 0.4193, 0.3551, 0.4685], ["O", 0.5847, 0.7233, 0.9104], ["O", 0.9728, 0.6058, 0.4111], ["O", 0.0238, 0.8083, 0.9597], ["Nb", 0.0124, 0.6267, 0.6901], ["O", 0.73, 0.083, 0.9475], ["O", 0.2096, 0.8505, 0.9083], ["O", 0.7616, 0.4324, 0.702], ["O", 0.2373, 0.4548, 0.8815], ["O", 0.3925, 0.7814, 0.7994], ["Nb", 0.9874, 0.2626, 0.4241], ["O", 0.1924, 0.9676, 0.9559], ["O", 0.1716, 0.7843, 0.4379], ["Nb", 0.8227, 0.8979, 0.4579], ["O", 0.3667, 0.9016, 0.9851], ["O", 0.7803, 0.4686, 0.9563], ["Nb", 0.6769, 0.4717, 0.4475], ["Nb", 0.0758, 0.6826, 0.5243], ["O", 0.1048, 0.2315, 0.3992], ["O", 0.8305, 0.0968, 0.8785], ["O", 0.139, 0.7294, 0.6957], ["Nb", 0.4829, 0.3599, 0.9239], ["O", 0.6384, 0.6764, 0.9783], ["Nb", 0.4791, 0.2983, 0.4349], ["Nb", 0.5859, 0.8738, 0.886], ["O", 0.6974, 0.5276, 0.8449], ["O", 0.8145, 0.1883, 0.783], ["O", 0.874, 0.3983, 0.83], ["O", 0.4035, 0.0361, 0.9316], ["Nb", 0.3859, 0.8266, 0.8418], ["O", 0.4494, 0.5249, 0.7572], ["O", 0.8356, 0.3431, 0.6416], ["O", 0.8492, 0.6875, 0.8543], ["Nb", 0.9159, 0.6479, 0.8918], ["O", 0.1561, 0.0566, 0.8063], ["Nb", 0.2307, 0.8531, 0.4741], ["Nb", 0.8994, 0.4139, 0.9341], ["Nb", 0.0009, 0.5874, 0.598], ["Nb", 0.5578, 0.0716, 0.9384], ["O", 0.0698, 0.5893, 0.8809], ["Nb", 0.1914, 0.5362, 0.8474], ["O", 0.763, 0.5298, 0.416], ["O", 0.1091, 0.4337, 0.8243], ["O", 0.9392, 0.975, 0.4716], ["O", 0.2649, 0.6359, 0.9124], ["O", 0.9472, 0.0033, 0.9324], ["O", 0.7507, 0.8712, 0.9013], ["O", 0.7974, 0.7261, 0.4577], ["Nb", 0.7623, 0.4292, 0.6068], ["O", 0.1972, 0.7074, 0.8441], ["O", 0.9464, 0.3151, 0.9645], ["O", 0.6254, 0.1651, 0.3968], ["O", 0.1293, 0.947, 0.4936], ["O", 0.8991, 0.2373, 0.7148], ["O", 0.504, 0.9196, 0.8458], ["O", 0.5478, 0.4578, 0.4209], ["O", 0.4748, 0.357, 0.9688], ["O", 0.8207, 0.6948, 0.9278], ["O", 0.888, 0.4975, 0.7621], ["O", 0.9025, 0.3454, 0.3895], ["O", 0.0979, 0.0859, 0.0185], ["O", 0.7154, 0.9915, 0.4426], ["Nb", 0.8726, 0.3676, 0.6864], ["O", 0.0144, 0.3053, 0.7748], ["Nb", 0.0752, 0.5497, 0.4398], ["O", 0.5805, 0.8996, 0.941], ["O", 0.2106, 0.7471, 0.5086], ["O", 0.9959, 0.0453, 0.7578], ["O", 0.0479, 0.8802, 0.8237], ["O", 0.3959, 0.3541, 0.3938], ["Nb", 0.0797, 0.048, 0.4583], ["Nb", 0.794, 0.143, 0.8328], ["O", 0.4172, 0.6829, 0.8618], ["O", 0.063, 0.4651, 0.6051], ["O", 0.9587, 0.5533, 0.544], ["O", 0.6188, 0.0256, 0.8937], ["Nb", 0.1312, 0.8311, 0.8608], ["O", 0.652, 0.7808, 0.8512], ["O", 0.5512, 0.2141, 0.9239], ["Nb", 0.0847, 0.9412, 0.7807], ["Nb", 0.4097, 0.6127, 0.7875], ["Nb", 0.6904, 0.7232, 0.4923], ["O", 0.7069, 0.2664, 0.8446], ["O", 0.46, 0.521, 0.9198], ["O", 0.1525, 0.609, 0.9724]]}, "definitions": "The barrier for holes is the channel's valence edge less the insulator's, and that for electrons is the insulator's conduction edge less the channel's. By our own rule, the glass's valence edge passes over one filled level for every 20 anions, which in oxides usually puts it 0.2 to 0.7 eV under the highest, and with nitrogen can put it further. Its conduction edge passes over up to as many empty levels that are spread over fewer than ten atoms.", "run_times": ["r²SCAN and HSE06 on the channel's crystal in our DFT code (8 atoms): 52 s on 16 vCPUs (AMD EPYC).", "melt, quench and vibrations of the glass with PET-MAD, 6 runs (98 atoms): 1,696 to 1,790 s each on 4 vCPUs (Intel Xeon).", "r²SCAN relaxation of the glass in our DFT code, 6 runs (98 atoms): 217 to 749 s each on 16 vCPUs (AMD EPYC, Intel Xeon).", "levels of the glass in our DFT code, once with HSE06 and twice with dielectric-dependent PBE0, 6 runs (98 atoms): 242 to 459 s each on 16 vCPUs (AMD EPYC).", "melt and quench of the insulator on the channel with PET-MAD, 10 runs (247 atoms): 518 to 1,305 s each on 16 vCPUs (AMD EPYC, Intel Xeon).", "r²SCAN relaxation of the stack in our DFT code, 10 runs (247 atoms): 388 to 984 s each on 16 vCPUs (AMD EPYC, Intel Xeon)."]}